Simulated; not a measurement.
{"material": "Hf0.5Zr0.5O2 with Sn on 18.8% of the cation sites, stress-free", "series": ["Hf0.5Zr0.5O2 with 6 X on cation sites, in a cell of 32 formula units, stress-free: the element X changes", "Hf0.5Zr0.5O2 with n Sn on cation sites, in a cell of 32 formula units, stress-free: the number n changes", "Fluorite oxides with 6 Sn on cation sites, in a cell of 32 formula units, stress-free: the host changes"], "method": "Plane-wave PAW DFT in our DFT code, with static nuclei, in a neutral periodic cell of 32 formula units, Hf13Zr13Sn6O64. Structures were searched with the learned potential PET-MAD, which also proposed the steps, and relaxed on r²SCAN+rVV10's forces at the k-point (¼, ¼, ¼). Values in r²SCAN, PBEsol and LDA are each relaxed again in that functional, on its own lattice, and HSE06's are single points on the r²SCAN+rVV10 structures. Energies, gaps and charges are taken on four k-points that include Γ, after a search for lower electronic states, which also tries spin in the main method, and in the others if the gap is narrow. A gap is between the last filled and the first empty level there, a defect's included. The smooth cutoff is centred at 570 eV, or 510 eV in HSE06. The cell's edges are free and its angles held. The polar phase's long axis is a, its polar and spacer layers alternate along b, and its polar axis is c. Space groups are those of the pure oxides. The starting state was tested for a plateau by relaxing its atoms further, towards 0.001 eV/Å, and then its cell if they moved, and any fall of over 0.5 meV per formula unit was kept. The reversed states and any minimum on a route weren't tested so. The cations are in one fixed quasi-random arrangement. Coordinations are Hoppe's effective ones, with their weighted bond lengths. The dopants' and vacancies' sites aren't searched again in the reversed state, so it can differ in energy. Uniform reversal is a climbing elastic band on which the rows of anions along c are held in step, as is the ions' net shift along a and b. The atoms are otherwise free. A barrier is its top over the starting state. That top wasn't tested for a second unstable direction, so a lower way may lie beside it. The polarisation is half the charge that a reversal moves along c, by Berry phases. Those phases, and the images' and the reversed state's energies, are at (¼, ¼, ¼). The steepest slope is the field along c at which the band's own path would run downhill throughout. Nothing is relaxed in a field, so it only estimates the intrinsic coercive field. Real films switch by nuclei and moving walls, at lower fields. The free path holds no atoms, and its barrier depends on the cell's size. It was searched with PET-MAD, on which its way between the saddles rests. The other methods have only the saddle that is highest in the main one.", "known_errors": ["The checks against measurements give mean differences, for r²SCAN+rVV10 unless another method is named. Our marks were set beforehand. A value's is in brackets, and changes between compositions or stresses have to be within 50% of their size, with 80% going the right way.", "The polarisation by the tetragonal route, against spontaneous ones inferred from Y-doped HfO2 films: 12% off on 3 values (mark 20%). This met our marks.", "That polarisation, against √3 times the remanent one of (111) HfO2 films with Ce, Y or Zr: 2.1 times as large on 5 values (mark 20%); the changes are 46% off; 2 of 2 go the right way. This missed our marks. A remanent value counts only the part of a film that is polar and switches.", "The steepest slope of a uniform reversal's energy against its polarisation, on the route where it's least, against the coercive fields along c of (111) HfO2 films with Ce, Y or Zr: 7.7 times as large on 5 values (mark 50%). This missed our marks. Films switch by nuclei and moving walls.", "Barriers have no measured values. Other dopants weren't checked, nor the effects of vacancies or strain.", "VASP's r²SCAN+rVV10 differs by 4% on 22 barriers (of 74 meV per formula unit on average).", "In undoped crystals, on 24 barriers (of 106 meV per formula unit on average), the differences from the RPA are 5% for r²SCAN+rVV10, 7% for r²SCAN, 5% for PBEsol, 9% for LDA and 12% for HSE06.", "The free path is searched twice, the second time harder, and the lower sound one is kept. ", "Our DFT code warns that the Berry phases' mesh is coarse, but 2×2×4 k-points changed 15 polarisations by 0.3% at most.", "Another quasi-random arrangement of the dopants changed 48 uniform barriers by 11% on average, and 37 meV per formula unit at most."], "doubts": ["Some of these results are doubtful; see the notes after them."], "starting_state": {"r²SCAN+rVV10": {"a_b_c_A": [5.279, 5.027, 5.072], "volume_per_cation_site_A3": 33.65, "by_element": {"Sn": {"coordination": 6.2, "bond_A": 2.101, "bader_charge_e": 2.6}, "Hf": {"coordination": 6.7, "bond_A": 2.129, "bader_charge_e": 2.73}, "Zr": {"coordination": 6.7, "bond_A": 2.143, "bader_charge_e": 2.69}, "O": {"coordination": 3.3, "bond_A": 2.129, "bader_charge_e": -1.35}}, "mean_anion_shifts_from_fluorite_A": {"tetragonal_along_a": 0.373, "polar_along_c": 0.254, "antipolar_along_c": 0.283}}, "gap_eV": {"r²SCAN+rVV10": 4.09, "HSE06": 5.16}}, "uniform_reversal": {"by the tetragonal structure": {"motion": "The threefold oxygens go back through their fluorite sites, and the same layers end polar.", "barrier_meV_per_formula_unit": {"r²SCAN+rVV10": 52.2, "r²SCAN": 50.8, "PBEsol": 48.0, "LDA": 47.7, "HSE06": 46.8}, "polarisation_uC_per_cm2": {"r²SCAN+rVV10": 46.7, "r²SCAN": 40.4, "PBEsol": 47.4, "LDA": 51.6}, "steepest_slope_as_a_field_there_and_back_MV_per_cm": {"r²SCAN+rVV10": [15.5, 14.1], "r²SCAN": [16.0, 15.5], "PBEsol": [15.5, 12.6], "LDA": [14.6, 12.8]}, "reversed_state's_energy_meV_per_formula_unit": {"r²SCAN+rVV10": 1.9, "r²SCAN": 2.3, "PBEsol": 1.8, "LDA": 1.6}, "r²SCAN+rVV10": {"tetragonal_minimum": "yes", "anions'_mean_travel_against_the_cations_A": 0.512, "effective_charge_of_an_anion_over_that_travel_e": -1.91, "images": {"charge_switched_uC_per_cm2": [0.0, 8.0, 14.7, 21.2, 28.7, 38.1, 47.5, 54.5, 60.0, 70.9, 78.8, 85.9, 93.3], "energy_meV_per_formula_unit": [0.0, 8.0, 27.7, 46.0, 52.2, 46.1, 39.9, 47.1, 50.9, 47.1, 30.3, 10.4, 1.9], "largest_force_left_eV_per_A": 0.07}}, "top": {"r²SCAN+rVV10": {"a_b_c_A": [5.265, 5.062, 5.074], "volume_per_cation_site_A3": 33.81, "by_element": {"Sn": {"coordination": 5.6, "bond_A": 2.069, "bader_charge_e": 2.59}, "Hf": {"coordination": 6.1, "bond_A": 2.115, "bader_charge_e": 2.73}, "Zr": {"coordination": 6.3, "bond_A": 2.138, "bader_charge_e": 2.7}, "O": {"coordination": 3.1, "bond_A": 2.116, "bader_charge_e": -1.35}}, "mean_anion_shifts_from_fluorite_A": {"tetragonal_along_a": 0.33, "polar_along_c": 0.089, "antipolar_along_c": 0.096}}, "gap_eV": {"r²SCAN+rVV10": 4.33, "HSE06": 5.4}}}, "with the layers changing roles": {"motion": "The spacer layers turn polar as the polar ones turn into spacers. Halfway is the Pbcn structure, or the tetragonal one where the antipolar shift vanishes.", "barrier_meV_per_formula_unit": {"r²SCAN+rVV10": 30.0, "PBEsol": 34.0}, "HSE06_along_the_band": {"about": "The r²SCAN+rVV10 top is image 3, where the start is 0. HSE06 was run on each inner image whose r²SCAN+rVV10 energy over the start is positive and exceeds 80% of HSE06's at that top, and its highest counts as its top. Its own path wasn't relaxed.", "energy_by_image_meV_per_formula_unit": {"1": -4.1, "2": -2.2, "3": -9.5, "4": -21.3, "5": -38.8, "6": -49.8, "7": -41.6, "8": -26.0, "9": -13.4, "10": -7.3, "11": -11.0}}, "polarisation_uC_per_cm2": {"r²SCAN+rVV10": 44.7, "r²SCAN": 39.3, "PBEsol": 45.9, "LDA": 51.0}, "steepest_slope_as_a_field_there_and_back_MV_per_cm": {"r²SCAN+rVV10": [6.7, 7.8], "r²SCAN": [11.2, 12.2], "PBEsol": [7.2, 8.2], "LDA": [12.2, 13.2]}, "reversed_state's_energy_meV_per_formula_unit": {"r²SCAN+rVV10": -3.6, "r²SCAN": -5.6, "PBEsol": -2.7, "LDA": -1.7}, "antipolar_shift_near_halfway_A": {"r²SCAN+rVV10": 0.38, "r²SCAN": 0.39, "PBEsol": 0.38, "LDA": 0.37}, "r²SCAN+rVV10": {"anions'_mean_travel_against_the_cations_A": 0.492, "effective_charge_of_an_anion_over_that_travel_e": -1.91, "images": {"charge_switched_uC_per_cm2": [0.0, 9.3, 20.0, 31.3, 36.4, 42.0, 45.6, 49.3, 54.6, 59.8, 69.9, 79.9, 89.4], "energy_meV_per_formula_unit": [0.0, 6.5, 21.2, 30.0, 27.3, 19.5, 15.3, 18.1, 25.3, 28.5, 19.9, 3.8, -3.6], "largest_force_left_eV_per_A": 0.04}}, "top": {"r²SCAN+rVV10": {"a_b_c_A": [5.512, 4.999, 5.134], "volume_per_cation_site_A3": 35.36, "by_element": {"Sn": {"coordination": 5.9, "bond_A": 2.067, "bader_charge_e": 2.61}, "Hf": {"coordination": 5.8, "bond_A": 2.085, "bader_charge_e": 2.74}, "Zr": {"coordination": 5.8, "bond_A": 2.103, "bader_charge_e": 2.7}, "O": {"coordination": 2.9, "bond_A": 2.089, "bader_charge_e": -1.35}}, "mean_anion_shifts_from_fluorite_A": {"tetragonal_along_a": 0.482, "polar_along_c": 0.09, "antipolar_along_c": 0.313}}, "gap_eV": {"r²SCAN+rVV10": 4.53, "HSE06": 5.62}}}, "across the cation planes": {"motion": "The threefold oxygens go on through a plane of cations, by the Pbcm structure. That moves charge the opposite way to the other two routes.", "barrier_meV_per_formula_unit": {"r²SCAN+rVV10": 147.5, "r²SCAN": 165.2, "PBEsol": 149.3, "LDA": 142.6, "HSE06": 182.7}, "polarisation_uC_per_cm2": {"r²SCAN+rVV10": 74.1, "r²SCAN": 79.0, "PBEsol": 73.5, "LDA": 71.5}, "steepest_slope_as_a_field_there_and_back_MV_per_cm": {"r²SCAN+rVV10": [14.6, 14.6], "r²SCAN": [15.5, 15.3], "PBEsol": [15.0, 15.0], "LDA": [15.4, 15.6]}, "reversed_state's_energy_meV_per_formula_unit": {"r²SCAN+rVV10": 2.0, "r²SCAN": 2.5, "PBEsol": 2.0, "LDA": 1.7}, "r²SCAN+rVV10": {"anions'_mean_travel_against_the_cations_A": 0.756, "effective_charge_of_an_anion_over_that_travel_e": -2.06, "images": {"charge_switched_uC_per_cm2": [0.0, 8.8, 19.2, 34.4, 53.3, 74.4, 94.4, 113.0, 128.6, 139.3, 148.2], "energy_meV_per_formula_unit": [0.0, 7.2, 32.3, 78.7, 126.5, 147.4, 128.8, 83.8, 36.2, 9.7, 2.0], "largest_force_left_eV_per_A": 0.03}}, "top": {"r²SCAN+rVV10": {"a_b_c_A": [5.263, 4.985, 4.979], "volume_per_cation_site_A3": 32.66, "by_element": {"Sn": {"coordination": 5.9, "bond_A": 2.081, "bader_charge_e": 2.58}, "Hf": {"coordination": 6.3, "bond_A": 2.126, "bader_charge_e": 2.72}, "Zr": {"coordination": 6.2, "bond_A": 2.132, "bader_charge_e": 2.68}, "O": {"coordination": 3.1, "bond_A": 2.106, "bader_charge_e": -1.34}}, "mean_anion_shifts_from_fluorite_A": {"tetragonal_along_a": 0.369, "polar_along_c": 0.621, "antipolar_along_c": 0.621}}, "gap_eV": {"r²SCAN+rVV10": 3.91, "HSE06": 4.9}}}}, "easiest_uniform_route": {"r²SCAN+rVV10": "with the layers changing roles", "PBEsol": "with the layers changing roles", "LDA": "by the tetragonal structure"}, "lowest_free_path_found": {"search": "PET-MAD relaxed 14 paths, towards 3 reversed states. The one that was kept, by its r²SCAN+rVV10 top, began as the route with the layers changing roles, taken as a moving front. It has 2 high summits in PET-MAD, of which r²SCAN+rVV10 refined 1.", "barrier_meV_per_formula_unit": {"r²SCAN+rVV10": 26.9, "r²SCAN": 7.4, "PBEsol": 31.2, "LDA": 37.6}, "PET-MAD": {"deepest_well_on_the_way_under_both_polar_states_meV_per_formula_unit": 11}, "r²SCAN+rVV10": {"barrier_eV_per_cell": 0.86, "barrier_over_the_lowest_uniform_one": 0.9, "rows_of_oxygen_at_the_top": {"under a fifth of the way": 2, "on their way": 14, "over four fifths of the way": 0}}, "top": {"r²SCAN+rVV10": {"a_b_c_A": [5.519, 4.994, 5.14], "volume_per_cation_site_A3": 35.41, "by_element": {"Sn": {"coordination": 5.9, "bond_A": 2.065, "bader_charge_e": 2.61}, "Hf": {"coordination": 5.8, "bond_A": 2.082, "bader_charge_e": 2.74}, "Zr": {"coordination": 5.8, "bond_A": 2.108, "bader_charge_e": 2.7}, "O": {"coordination": 2.9, "bond_A": 2.089, "bader_charge_e": -1.35}}, "mean_anion_shifts_from_fluorite_A": {"tetragonal_along_a": 0.487, "polar_along_c": 0.082, "antipolar_along_c": 0.315}}, "gap_eV": {"r²SCAN+rVV10": 4.55, "HSE06": 5.64}}}, "changes": {"from": "Hf0.5Zr0.5O2, stress-free", "the barrier to uniform reversal by the tetragonal structure, in meV per formula unit": {"r²SCAN+rVV10": -10.0, "r²SCAN": -10.3, "PBEsol": -11.2, "LDA": -9.2, "HSE06": -12.6, "methods_agree_on_the_sign": "yes"}, "the barrier to uniform reversal with the layers changing roles, in meV per formula unit": {"methods_agree_on_the_sign": "yes"}, "the barrier to uniform reversal across the cation planes, in meV per formula unit": {"r²SCAN+rVV10": -0.7, "r²SCAN": 3.4, "PBEsol": -3.1, "LDA": -5.7, "HSE06": 1.2, "methods_agree_on_the_sign": "no"}, "the barrier on the lowest free path found, in meV per formula unit": {"r²SCAN+rVV10": -29.9, "r²SCAN": -54.0, "PBEsol": -25.1, "LDA": -18.3, "methods_agree_on_the_sign": "yes", "note": "The two paths lead to different reversed states, by different routes, which the methods can rank differently."}, "the polarisation that reverses by the tetragonal structure, in μC/cm²": {"r²SCAN+rVV10": -7.1, "r²SCAN": -11.6, "PBEsol": -7.1, "LDA": -5.1, "methods_agree_on_the_sign": "yes"}, "the polarisation that reverses across the cation planes, in μC/cm²": {"r²SCAN+rVV10": 6.8, "r²SCAN": 10.5, "PBEsol": 6.5, "LDA": 4.8, "methods_agree_on_the_sign": "yes"}}, "r²SCAN+rVV10_structure_at_the_top_with_the_layers_changing_roles": {"cell_A": [[11.023, 0.0, 0.0], [0.0, 9.997, 0.0], [0.0, 0.0, 10.267]], "fractional_positions": {"Sn": "0.0328 0.0007 0.0143; 0.2152 0.5017 0.2665; 0.4716 0.2567 0.2680; 0.5334 0.4991 0.5186; 0.4731 0.7465 0.7588; 0.7180 0.4987 0.2660", "Hf": "0.0214 0.0062 0.5069; 0.9742 0.2432 0.7603; 0.0174 0.5005 0.5147; 0.9736 0.7479 0.2627; 0.2715 0.2467 0.5133; 0.2711 0.7449 0.5063; 0.4739 0.2451 0.7633; 0.5287 0.5064 0.0056; 0.4741 0.7458 0.2597; 0.7225 0.0012 0.7645; 0.7760 0.2506 0.0126; 0.7733 0.2392 0.5105; 0.7775 0.7479 0.0103", "Zr": "0.9798 0.2469 0.2604; 0.0243 0.5088 0.0040; 0.9803 0.7524 0.7580; 0.2325 0.0027 0.2619; 0.2304 0.0058 0.7573; 0.2732 0.2553 0.0141; 0.2290 0.5051 0.7552; 0.2740 0.7437 0.0059; 0.5207 0.0020 0.0148; 0.5203 0.0059 0.5067; 0.7288 0.0053 0.2559; 0.7357 0.5038 0.7607; 0.7686 0.7503 0.5102", "O": "0.1621 0.1248 0.1165; 0.0964 0.1297 0.3680; 0.1542 0.1315 0.6180; 0.0837 0.1224 0.8653; 0.0757 0.3935 0.1708; 0.1745 0.3945 0.4302; 0.0703 0.3963 0.6774; 0.1784 0.3984 0.9207; 0.1695 0.6203 0.1145; 0.0839 0.6221 0.3656; 0.1557 0.6280 0.6133; 0.1000 0.6367 0.8678; 0.0748 0.8927 0.1772; 0.1745 0.8942 0.4233; 0.0744 0.8980 0.6692; 0.1780 0.8971 0.9232; 0.4147 0.1353 0.1182; 0.3461 0.1271 0.3683; 0.4021 0.1173 0.6204; 0.3341 0.1313 0.8679; 0.3238 0.3632 0.1831; 0.4270 0.3597 0.4349; 0.3217 0.3519 0.6761; 0.4290 0.3576 0.9269; 0.4221 0.6345 0.1049; 0.3301 0.6311 0.3526; 0.4110 0.6215 0.6088; 0.3480 0.6216 0.8611; 0.3276 0.8612 0.1668; 0.4211 0.8572 0.4222; 0.3211 0.8489 0.6738; 0.4257 0.8603 0.9170; 0.6658 0.1224 0.1092; 0.5932 0.1353 0.3642; 0.6558 0.1239 0.6170; 0.5823 0.1200 0.8639; 0.5748 0.3925 0.1744; 0.6780 0.3924 0.4301; 0.5730 0.3924 0.6820; 0.6792 0.3967 0.9238; 0.6704 0.6188 0.1144; 0.5845 0.6227 0.3670; 0.6634 0.6193 0.6138; 0.5957 0.6337 0.8633; 0.5744 0.8925 0.1769; 0.6732 0.8980 0.4220; 0.5737 0.8874 0.6694; 0.6773 0.8946 0.9277; 0.9130 0.1237 0.1115; 0.8468 0.1176 0.3683; 0.9073 0.1209 0.6156; 0.8291 0.1353 0.8585; 0.8249 0.3584 0.1797; 0.9265 0.3512 0.4272; 0.8240 0.3536 0.6708; 0.9278 0.3565 0.9242; 0.9214 0.6354 0.1089; 0.8347 0.6237 0.3598; 0.9070 0.6243 0.6167; 0.8498 0.6240 0.8682; 0.8237 0.8547 0.1750; 0.9246 0.8544 0.4272; 0.8220 0.8558 0.6758; 0.9266 0.8644 0.9230"}}, "notes_on_the_results": {"doubts": ["On the route with the layers changing roles none of HSE06's inner points lies above the start, so it's given no barrier.", "The structure found as the free path's top lies no higher than an end of its path in HSE06 (-12.9 meV per formula unit), so it's no top there, and isn't given as a barrier.", "The free path's top lies at 0.34 eV a cell in PET-MAD and 0.86 in r²SCAN+rVV10, where an atom has moved 0.13 Å from the path. So the search is a poor guide here, and it wasn't tested that this saddle still joins the two states."]}, "run_times": ["tighter r²SCAN+rVV10 relaxations of the phases in our DFT code, 15 runs (96 atoms): 45 to 263 s each on 8 vCPUs (AMD EPYC, Intel Xeon).", "one route's r²SCAN+rVV10 relaxations and elastic bands in our DFT code, with starts and steps from PET-MAD, 4 runs (96 atoms): 551 to 2,252 s each on 8 vCPUs (AMD EPYC, Intel Xeon).", "a search for paths with PET-MAD, and its r²SCAN+rVV10 saddles in our DFT code, 2 runs (96 atoms): 651 to 1,129 s each on 16 vCPUs (Intel Xeon 6975P-C, Intel Xeon Platinum 8124M).", "r²SCAN+rVV10 single points in our DFT code, with a search for lower electronic states and Bader charges (96 atoms): 1,012 s on 16 vCPUs (AMD EPYC).", "the phases, bands and saddle relaxed again in r²SCAN, in our DFT code, with steps from PET-MAD (96 atoms): 2,709 s on 8 vCPUs (Intel Xeon).", "tighter r²SCAN relaxations of the phases in our DFT code (96 atoms): 991 s on 8 vCPUs (Intel Xeon).", "r²SCAN single points in our DFT code, with a search for lower electronic states (96 atoms): 610 s on 16 vCPUs (Intel Xeon).", "the phases, bands and saddle relaxed again in PBEsol, in our DFT code, with steps from PET-MAD (96 atoms): 1,930 s on 8 vCPUs (AMD EPYC).", "tighter PBEsol relaxations of the phases in our DFT code (96 atoms): 325 s on 8 vCPUs (AMD EPYC).", "PBEsol single points in our DFT code, with a search for lower electronic states (96 atoms): 145 s on 16 vCPUs (AMD EPYC).", "the phases, bands and saddle relaxed again in LDA, in our DFT code, with steps from PET-MAD (96 atoms): 4,341 s on 8 vCPUs (Intel Xeon).", "tighter LDA relaxations of the phases in our DFT code (96 atoms): 275 s on 8 vCPUs (Intel Xeon).", "LDA single points in our DFT code, with a search for lower electronic states (96 atoms): 110 s on 16 vCPUs (Intel Xeon).", "HSE06 single points in our DFT code, with a search for lower electronic states (96 atoms): 4,513 s on 16 vCPUs (Intel Xeon).", "r²SCAN+rVV10 single points in our DFT code, with a search for lower electronic states and Berry phases (96 atoms): 1,522 s on 16 vCPUs (Intel Xeon 6975P-C).", "r²SCAN single points in our DFT code, with a search for lower electronic states and Berry phases (96 atoms): 1,036 s on 16 vCPUs (AMD EPYC).", "PBEsol single points in our DFT code, with a search for lower electronic states and Berry phases (96 atoms): 376 s on 16 vCPUs (Intel Xeon).", "LDA single points in our DFT code, with a search for lower electronic states and Berry phases (96 atoms): 275 s on 16 vCPUs (AMD EPYC).", "r²SCAN+rVV10 single points in our DFT code, with a search for lower electronic states, 2 runs (96 atoms): 212 to 246 s each on 16 vCPUs (Intel Xeon 6975P-C).", "HSE06 single points in our DFT code, with a search for lower electronic states (96 atoms): 95 s on one H100."]}